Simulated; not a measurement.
{"series": "The ions of CoHFₙ, in the gas", "what_changes": "the number of F ligands, n", "about": "These values are gathered from the members' own records, and the series may have further members that aren't given here. A pair of members is compared in the methods that have both. The methods disagree on it if two put it in opposite orders, each by more than any stated margin, and it's otherwise too close to tell if one is within that margin. Signs are counted likewise. A percentage is null where the mean size is within the margin. Agreement between methods doesn't show that they're right.", "quantities": [{"quantity": "the vertical ionisation energy, in eV", "methods_and_checks": ["Single points in PySCF, in a triple-zeta basis with diffuse functions (quadruple zeta for CCSD(T)), on ωB97X-D3(BJ) structures, with a shared spin–orbit shift and, unless the value is vertical, zero-point energy. A member may never have been made. The check that follows covers only the members that are marked as within it. On 24 measured vertical ionisation energies of transition metals' compounds (d⁰ and d¹⁰ halides and oxides, metallocenes and two carbonyls), ωB97M-V is off by a mean of 0.22 eV (2.3%), which passes the limit of 5% that was set beforehand, as do its trends."], "members": [{"member": "CoH", "note": "In the reference determinant of CCSD(T), CoH is a mixture of spins (⟨S²⟩ is 2.36, against 2.00 for a pure triplet), which makes CCSD(T) and B2GP-PLYP-D3(BJ) less sure. In B2GP-PLYP-D3(BJ), CoH slid away from the electronic state that it started in.", "ωB97M-V": 8.06, "PBE0-D3(BJ)": 7.95, "r²SCAN-D4": 8.18, "B2GP-PLYP-D3(BJ)": 7.49, "CCSD(T)": 7.9}, {"member": "CoHF", "ωB97M-V": 11.22, "PBE0-D3(BJ)": 11.02, "r²SCAN-D4": 10.67, "B2GP-PLYP-D3(BJ)": 11.28, "CCSD(T)": 11.21}, {"member": "CoHF2", "note": "In the reference determinant of CCSD(T), CoHF2⁺ at the neutral's structure is a mixture of spins (⟨S²⟩ is 4.08, against 3.75 for a pure quartet), which makes CCSD(T) and B2GP-PLYP-D3(BJ) less sure. In the reference determinant of CCSD(T), CoHF2 is a mixture of spins (⟨S²⟩ is 2.26, against 2.00 for a pure triplet), which makes CCSD(T) and B2GP-PLYP-D3(BJ) less sure.", "ωB97M-V": 11.31, "PBE0-D3(BJ)": 11.08, "r²SCAN-D4": 10.74, "B2GP-PLYP-D3(BJ)": 11.32, "CCSD(T)": 11.16}], "agreement": {"margin": 0.05, "all methods": {"on_each_member's_sign": {"agree": 3, "disagree": 0}, "on_each_pair's_order": {"agree": 2, "disagree": 0, "too_close_to_tell": 1}}, "PBE0-D3(BJ) against ωB97M-V": {"on_each_member's_sign": {"agree": 3, "disagree": 0}, "on_each_pair's_order": {"agree": 3, "disagree": 0}, "mean_difference": -0.18, "mean_absolute_difference_as_percent_of_the_mean_size": 1.8, "mean_absolute_difference_in_changes_between_members_as_percent_of_their_mean_size": 3.7}, "r²SCAN-D4 against ωB97M-V": {"on_each_member's_sign": {"agree": 3, "disagree": 0}, "on_each_pair's_order": {"agree": 3, "disagree": 0}, "mean_difference": -0.333, "mean_absolute_difference_as_percent_of_the_mean_size": 4.1, "mean_absolute_difference_in_changes_between_members_as_percent_of_their_mean_size": 21.2}, "B2GP-PLYP-D3(BJ) against ωB97M-V": {"on_each_member's_sign": {"agree": 3, "disagree": 0}, "on_each_pair's_order": {"agree": 2, "disagree": 0, "too_close_to_tell": 1}, "mean_difference": -0.167, "mean_absolute_difference_as_percent_of_the_mean_size": 2.1, "mean_absolute_difference_in_changes_between_members_as_percent_of_their_mean_size": 19.4}, "CCSD(T) against ωB97M-V": {"on_each_member's_sign": {"agree": 3, "disagree": 0}, "on_each_pair's_order": {"agree": 2, "disagree": 0, "too_close_to_tell": 1}, "mean_difference": -0.107, "mean_absolute_difference_as_percent_of_the_mean_size": 1.0, "mean_absolute_difference_in_changes_between_members_as_percent_of_their_mean_size": 4.6}}}, {"quantity": "the adiabatic ionisation energy, in eV", "methods_and_checks": ["Single points in PySCF, in a triple-zeta basis with diffuse functions (quadruple zeta for CCSD(T)), on ωB97X-D3(BJ) structures, with a shared spin–orbit shift and, unless the value is vertical, zero-point energy. A member may never have been made. Each ion has the lowest form that any start reached. Other isomers weren't searched for, and may lie lower. The check that follows covers only the members that are marked as within it. On 23 measured adiabatic ionisation energies of transition metals' compounds (small oxides, carbonyls, Cp compounds and three monofluorides), ωB97M-V is off by a mean of 0.22 eV (2.9%), which passes the limit of 5% that was set beforehand, as do its trends."], "members": [{"member": "CoH", "note": "In the reference determinant of CCSD(T), CoH is a mixture of spins (⟨S²⟩ is 2.36, against 2.00 for a pure triplet), which makes CCSD(T) and B2GP-PLYP-D3(BJ) less sure. In B2GP-PLYP-D3(BJ), CoH slid away from the electronic state that it started in.", "ωB97M-V": 8.07, "PBE0-D3(BJ)": 7.96, "r²SCAN-D4": 8.19, "B2GP-PLYP-D3(BJ)": 7.5, "CCSD(T)": 7.9}, {"member": "CoHF", "note": "In ωB97M-V, CoHF⁺ is a mixture of spins (⟨S²⟩ is 2.19, against 2.00 for a pure triplet), and no energy is corrected for that.", "ωB97M-V": 10.51, "PBE0-D3(BJ)": 10.45, "r²SCAN-D4": 10.15, "B2GP-PLYP-D3(BJ)": 10.72, "CCSD(T)": 10.41}, {"member": "CoHF2", "note": "CoHF2⁺ has 1 stretched or broken Co–H bond (2.81 Å) and 1 new F–H contact at a bonding distance (0.94 Å). So this value isn't comparable with an intact ion's. In the reference determinant of CCSD(T), CoHF2 is a mixture of spins (⟨S²⟩ is 2.26, against 2.00 for a pure triplet), which makes CCSD(T) and B2GP-PLYP-D3(BJ) less sure.", "ωB97M-V": 7.94, "PBE0-D3(BJ)": 8.0, "r²SCAN-D4": 8.62, "B2GP-PLYP-D3(BJ)": 7.71, "CCSD(T)": 8.08}], "agreement": {"margin": 0.05, "all methods": {"on_each_member's_sign": {"agree": 3, "disagree": 0}, "on_each_pair's_order": {"agree": 2, "disagree": 1}}, "PBE0-D3(BJ) against ωB97M-V": {"on_each_member's_sign": {"agree": 3, "disagree": 0}, "on_each_pair's_order": {"agree": 2, "disagree": 0, "too_close_to_tell": 1}, "mean_difference": -0.0367, "mean_absolute_difference_as_percent_of_the_mean_size": 0.9, "mean_absolute_difference_in_changes_between_members_as_percent_of_their_mean_size": 6.6}, "r²SCAN-D4 against ωB97M-V": {"on_each_member's_sign": {"agree": 3, "disagree": 0}, "on_each_pair's_order": {"agree": 2, "disagree": 1}, "mean_difference": 0.147, "mean_absolute_difference_as_percent_of_the_mean_size": 4.4, "mean_absolute_difference_in_changes_between_members_as_percent_of_their_mean_size": 40.5}, "B2GP-PLYP-D3(BJ) against ωB97M-V": {"on_each_member's_sign": {"agree": 3, "disagree": 0}, "on_each_pair's_order": {"agree": 2, "disagree": 1}, "mean_difference": -0.197, "mean_absolute_difference_as_percent_of_the_mean_size": 3.8, "mean_absolute_difference_in_changes_between_members_as_percent_of_their_mean_size": 30.4}, "CCSD(T) against ωB97M-V": {"on_each_member's_sign": {"agree": 3, "disagree": 0}, "on_each_pair's_order": {"agree": 2, "disagree": 1}, "mean_difference": -0.0433, "mean_absolute_difference_as_percent_of_the_mean_size": 1.5, "mean_absolute_difference_in_changes_between_members_as_percent_of_their_mean_size": 12.1}}}, {"quantity": "the adiabatic electron affinity, in eV", "methods_and_checks": ["Single points in PySCF, in a triple-zeta basis with diffuse functions (quadruple zeta for CCSD(T)), on ωB97X-D3(BJ) structures, with a shared spin–orbit shift and, unless the value is vertical, zero-point energy. A member may never have been made. Each ion has the lowest form that any start reached. Other isomers weren't searched for, and may lie lower. The check that follows covers only the members that are marked as within it. On 36 measured adiabatic electron affinities of transition metals' compounds (mostly oxides and carbonyls, with only two halides), ωB97M-V is off by a mean of 0.20 eV (9.8%), which passes the limit of 12% that was set beforehand, as do its trends."], "members": [{"member": "CoH", "note": "The methods disagree on the spin of CoH⁻: the doublet is lower in B2GP-PLYP-D3(BJ), by up to 0.23 eV. The relaxed CoH⁻ is taken as the quartet in every method. In the reference determinant of CCSD(T), CoH is a mixture of spins (⟨S²⟩ is 2.36, against 2.00 for a pure triplet), which makes CCSD(T) and B2GP-PLYP-D3(BJ) less sure. Its own record has more doubts.", "ωB97M-V": 0.5, "PBE0-D3(BJ)": 0.64, "r²SCAN-D4": 0.76, "B2GP-PLYP-D3(BJ)": 0.7, "CCSD(T)": 0.64}, {"member": "CoHF", "note": "In the reference determinant of B2GP-PLYP-D3(BJ), CoHF⁻ is a mixture of spins (⟨S²⟩ is 2.42, against 2.00 for a pure triplet), which makes B2GP-PLYP-D3(BJ) less sure.", "ωB97M-V": 1.65, "PBE0-D3(BJ)": 1.54, "r²SCAN-D4": 1.84, "B2GP-PLYP-D3(BJ)": 1.43, "CCSD(T)": 1.58}, {"member": "CoHF2", "note": "In the reference determinant of CCSD(T), CoHF2 is a mixture of spins (⟨S²⟩ is 2.26, against 2.00 for a pure triplet), which makes CCSD(T) and B2GP-PLYP-D3(BJ) less sure.", "ωB97M-V": 2.99, "PBE0-D3(BJ)": 2.86, "r²SCAN-D4": 2.49, "B2GP-PLYP-D3(BJ)": 3.15, "CCSD(T)": 2.86}], "agreement": {"margin": 0.05, "all methods": {"on_each_member's_sign": {"agree": 3, "disagree": 0}, "on_each_pair's_order": {"agree": 3, "disagree": 0}}, "PBE0-D3(BJ) against ωB97M-V": {"on_each_member's_sign": {"agree": 3, "disagree": 0}, "on_each_pair's_order": {"agree": 3, "disagree": 0}, "mean_difference": -0.0333, "mean_absolute_difference_as_percent_of_the_mean_size": 7.4, "mean_absolute_difference_in_changes_between_members_as_percent_of_their_mean_size": 10.8}, "r²SCAN-D4 against ωB97M-V": {"on_each_member's_sign": {"agree": 3, "disagree": 0}, "on_each_pair's_order": {"agree": 3, "disagree": 0}, "mean_difference": -0.0167, "mean_absolute_difference_as_percent_of_the_mean_size": 18.5, "mean_absolute_difference_in_changes_between_members_as_percent_of_their_mean_size": 30.5}, "B2GP-PLYP-D3(BJ) against ωB97M-V": {"on_each_member's_sign": {"agree": 3, "disagree": 0}, "on_each_pair's_order": {"agree": 3, "disagree": 0}, "mean_difference": 0.0467, "mean_absolute_difference_as_percent_of_the_mean_size": 11.3, "mean_absolute_difference_in_changes_between_members_as_percent_of_their_mean_size": 16.9}, "CCSD(T) against ωB97M-V": {"on_each_member's_sign": {"agree": 3, "disagree": 0}, "on_each_pair's_order": {"agree": 3, "disagree": 0}, "mean_difference": -0.02, "mean_absolute_difference_as_percent_of_the_mean_size": 6.6, "mean_absolute_difference_in_changes_between_members_as_percent_of_their_mean_size": 10.8}}}, {"quantity": "the peak of the total cross section for ionisation by electrons, in Å²", "methods_and_checks": ["The binary-encounter-Bethe (BEB) model, on PySCF's Hartree–Fock orbitals with its threshold moved to DFT's ionisation energy, or on G₀W₀'s levels from ωB97X-D3(BJ). Both have core potentials beyond Ne. On 1 measured peak cross section of a transition metal's compound, BEB on Hartree–Fock's levels is off by 0.30 Å² (2.0%), but that is too few to judge."], "members": [{"member": "CoH", "note": "Hartree–Fock settled in another electronic state than DFT's, so the sum on its levels is rougher than usual. In the reference determinant of CCSD(T), CoH is a mixture of spins (⟨S²⟩ is 2.36, against 2.00 for a pure triplet), which makes CCSD(T) and B2GP-PLYP-D3(BJ) less sure. Its own record has more doubts.", "BEB on Hartree–Fock's levels": 4.49, "BEB on G₀W₀'s levels": 5.0}, {"member": "CoHF", "BEB on Hartree–Fock's levels": 4.64, "BEB on G₀W₀'s levels": 5.21}, {"member": "CoHF2", "note": "In the reference determinant of CCSD(T), CoHF2 is a mixture of spins (⟨S²⟩ is 2.26, against 2.00 for a pure triplet), which makes CCSD(T) and B2GP-PLYP-D3(BJ) less sure.", "BEB on Hartree–Fock's levels": 5.12, "BEB on G₀W₀'s levels": 6.28}], "agreement": {"BEB on G₀W₀'s levels against BEB on Hartree–Fock's levels": {"on_each_member's_sign": {"agree": 3, "disagree": 0}, "on_each_pair's_order": {"agree": 3, "disagree": 0}, "mean_difference": 0.747, "mean_absolute_difference_as_percent_of_the_mean_size": 15.7, "mean_absolute_difference_in_changes_between_members_as_percent_of_their_mean_size": 103.2}}}, {"quantity": "the mean static electronic polarisability, in Å³", "methods_and_checks": ["ωB97M-V without its VV10 term, in PySCF, with all electrons in x2c-TZVPPall and diffuse functions. The polarisability is the electronic part alone, from the dipole in small static fields. The check that follows covers only the members that are marked as within it. On 16 measured polarisabilities (of hydrides, halides, three metallocenes and OsO4), ωB97M-V is off by a mean of 0.31 Å³ (3.6%), which passes the limit of 6% that was set beforehand, as do its trends."], "members": [{"member": "CoH", "note": "In the reference determinant of CCSD(T), CoH is a mixture of spins (⟨S²⟩ is 2.36, against 2.00 for a pure triplet), which makes CCSD(T) and B2GP-PLYP-D3(BJ) less sure. In B2GP-PLYP-D3(BJ), CoH slid away from the electronic state that it started in.", "ωB97M-V": 6.48}, {"member": "CoHF", "ωB97M-V": 4.11}, {"member": "CoHF2", "note": "In the reference determinant of CCSD(T), CoHF2 is a mixture of spins (⟨S²⟩ is 2.26, against 2.00 for a pure triplet), which makes CCSD(T) and B2GP-PLYP-D3(BJ) less sure.", "ωB97M-V": 4.19}]}]}